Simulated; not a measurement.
{"formula": "LaSi10", "space_group": "P6_3/mmc", "property": "relaxed structure and formation energy", "method": {"name": "r²SCAN", "program": "dft", "known_error": "On alloys and other crystals with few anions or none in our tests, it missed measured formation enthalpies by 0.05 eV per atom and volumes by 1.5% on average. Its competing phases and elements may have used one too. Put on one zero, their energies agreed within 0.13 meV per atom in nine of ten, but about one magnetic run in fifty ended in another state."}, "notes": ["A learned potential took the relaxation's first steps, and DFT finished it. No distortion of lower symmetry was looked for, except any that an order of spins or orbitals brings, so the crystal may be unstable against one.", "The hull is built from a list of measured and predicted phases of these elements, in the same method. Most of those were relaxed by a learned potential and then loosely by DFT, which in a few left the potential's cell as it was.", "The states at the Fermi level are averaged over about 0.1 eV.", "A label such as Si1 counts that element's sites, in the structure's order.", "The formation energy is relative to double hcp La and diamond Si.", "Our list of phases has no other structure of this formula, so none was compared.", "The relaxed crystal is itself among the listed phases, one from the Materials Project."], "values": {"formation_energy_eV_per_atom": 0.089, "energy_above_hull_meV_per_atom": 281, "cohesive_energy_eV_per_atom": 4.51, "band_gap_eV": 0.0, "states_at_fermi_level_per_eV_per_atom": 0.32, "unenhanced_sommerfeld_coefficient_mJ_per_K2_per_mol_of_atoms": 0.76, "density_g_per_cm3": 3.68, "volume_Å3_per_atom": 17.21, "magnetic_order": "none", "dimensions_of_bonding": 3, "is_polar": false, "nearest_neighbours_Å": {"Si–Si": 2.37, "La–Si": 3.16}, "neighbours": {"La": "18 Si at 3.16 to 3.43 Å", "Si1": "5 Si at 2.37 Å [trigonal bipyramid]", "Si2": "5 Si (1 at 2.37, 2 at 2.47 and 2 at 2.78 Å) and 1 La at 3.17 Å [2 more Si at 3.17 Å]", "Si3": "4 Si (2 at 2.43 and 2 at 2.49 Å) and 3 La (1 at 3.16 and 2 at 3.36 Å) [2 more Si at 3.17 Å]", "Si4": "7 Si (4 at 2.43 to 2.47 and 3 at 2.78 to 3.06 Å) and 2 La at 3.43 Å"}, "lowest_mixture_of_other_formulas": [{"formula": "Si", "share_of_atoms": 0.727}, {"formula": "LaSi2", "space_group": "I4_1/amd", "share_of_atoms": 0.273, "formation_energy_eV_per_atom": -0.705, "structure_is_from": "the Materials Project"}], "energy_above_that_mixture_meV_per_atom": 281}, "measured": ["Measured on LaSi10 (phase not stated): band gap 0 eV (a metal, no gap)."], "structure": {"cell": {"a": 9.606, "c": 4.737}, "sites": [["La", "2c", "1/3", "2/3", 0.25], ["Si", "2b", 0, 0, 0.25], ["Si", "6h", 0.1427, 0.2854, 0.25], ["Si", "6h", 0.5234, 0.0468, 0.25], ["Si", "6h", 0.8159, 0.6318, 0.25]], "relaxed_in": "r²SCAN", "before_relaxation": {"source": "a calculated one from the Open Quantum Materials Database", "space_group": "P6_3/mmc", "cell": {"a": 9.589, "c": 4.756}, "sites": [["La", "2c", "1/3", "2/3", 0.25], ["Si", "2b", 0, 0, 0.25], ["Si", "6h", 0.1433, 0.2866, 0.25], ["Si", "6h", 0.5227, 0.0454, 0.25], ["Si", "6h", 0.816, 0.632, 0.25]]}}, "notes_on_the_results": {"notes": ["No moments survive from a start with parallel spins."]}, "run_times": {"relaxation_and_ground_state": ["The learned potential PET-MAD, first guess at the structure, which DFT may not use (22 atoms): 11 s on 4 vCPUs (AMD EPYC).", "r²SCAN single point, 2 runs (22 atoms): 8 s (128 k-points, light settings) and 17 s (45 k-points, spin-polarised) on 4 vCPUs (AMD EPYC).", "r²SCAN single point, 2 runs (22 atoms): 5 s (275 k-points) and 8 s (128 k-points, spin-polarised, light settings) on 16 vCPUs (AMD EPYC).", "r²SCAN relaxation (22 atoms, 128 k-points, 6 steps): 13 s on 16 vCPUs (AMD EPYC).", "r²SCAN single point with band energies (22 atoms, 144 k-points, bands at 84 k-points): 10 s on 16 vCPUs (AMD EPYC).", "Together these used 12 vCPU-minutes."]}}